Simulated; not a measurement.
{"formula": "EuRhGe3", "space_group": "I4mm", "property": "plasma frequency and Fermi velocity", "method": {"name": "r²SCAN", "program": "The DFT code and BoltzTraP2 26.3.1", "known_error": "In our tests on 28 metals, its plasma frequencies missed the measured ones by 13% in the median and were mostly too high, most of all in the magnets Fe and FeSn, at 1.7 and 2.6 times the measured."}, "notes": ["BoltzTraP2 interpolated the bands from 850 irreducible k-points. The sums over the Fermi surface are at 300 K, without spin–orbit coupling, averaged over magnetic domains. The plasma frequency is Drude's, unscreened. All electrons are taken to have one mean free path λ, which isn't calculated. Correlations that make electrons heavier are left out.", "These are the figures of the magnetic order that is given, and can change much with that order.", "The remaining notes are on the crystal's structure and ground state.", "r²SCAN puts Eu's filled 4f levels too high, which narrows the gap of a compound of divalent Eu or closes it, and its volume can be 5% too small.", "r²SCAN can choose the wrong magnetic order in a metal."], "structure": {"cell": {"a": 4.408, "c": 10.053}, "sites": [["Eu", "2a", 0, 0, 0], ["Rh", "2a", 0, 0, 0.3462], ["Ge", "2a", 0, 0, 0.5842], ["Ge", "4b", 0, 0.5, 0.2424]], "relaxed_in": "r²SCAN", "starting_structure": "a calculated one from the Materials Project"}, "values": {"plasma_frequency_eV": 3.37, "rms_fermi_velocity_1e5_m_per_s": 4.32, "resistivity_times_mean_free_path_1e-16_ohm_m2": 19.7, "lowest_plasma_frequency_eV": 3.17, "highest_plasma_frequency_eV": 3.73, "resistivity_times_mean_free_path_along_best_axis_1e-16_ohm_m2": 15.7, "resistivity_times_mean_free_path_along_worst_axis_1e-16_ohm_m2": 22.5}, "ground_state": {"method": "r²SCAN", "program": "dft", "energy_above_hull_meV_per_atom": 0, "magnetic_order": "antiferromagnetic"}, "notes_on_the_results": {"notes": ["The plasma frequency is 3.17 eV in the ab plane and 3.73 along c, with a root mean square of 3.37. On their own k-mesh, these sums have 0.45 states per eV and atom at the Fermi level.", "The resistivity times λ is 22.5 × 10⁻¹⁶ Ω m² in the ab plane and 15.7 along c, with a harmonic mean of 19.7."]}, "run_times": {"this_property": ["r²SCAN single point with band energies, 6 runs (10 atoms, 512 k-points, spin-polarised): from 54 s (bands at 134 k-points) to 80 s (bands at 425 k-points) on 16 vCPUs (AMD EPYC), summing to 6.7 min.", "BoltzTraP2, band interpolation and Boltzmann transport, 3 runs (10 atoms, 24 bands): from 10 s (314 irreducible k-points) to 14 s (850 irreducible k-points) on 4 vCPUs (AMD EPYC), summing to 36 s.", "Together these used 1.8 vCPU-hours."]}}